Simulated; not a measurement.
{"formula": "C32H36Br2N4", "space_group": "P-1", "property": "refractive index and optical absorption", "method": {"name": "r²SCAN+rVV10 by independent particles, moved to HSE06's gap, without excitons, local fields, phonons or spin–orbit coupling", "program": "dft", "known_error": "In our tests on three crystals of molecules or rare-gas atoms the refractive index was 6 to 9% too high, partly because their relaxed cells are denser than the measured ones."}, "notes": ["Local fields, which are strong in a molecule or a molecular ion, would lower the index most along its bonds, and can halve the birefringence.", "The onsets rest on HSE06's gap, which is too narrow in such crystals, and leave out excitons, which lower a real edge and so take back much of that error, or reverse it. In our two tests, that gap lay 0.3 and 0.4 eV above the measured edge of absorption.", "Coordinates of k are in the reciprocal axes of the conventional cell."], "caution": "The crystal's structure or ground state is in some doubt; see the notes after the results.", "structure": {"cell": {"a": 5.19, "b": 10.454, "c": 12.898, "alpha": 72.72, "beta": 83.3, "gamma": 81.1}, "sites": [["C", "2i", 0.0302, 0.0906, 0.2368], ["C", "2i", 0.0539, 0.2982, 0.6306], ["C", "2i", 0.0688, 0.2393, 0.5422], ["C", "2i", 0.0656, 0.1232, 0.3357], ["C", "2i", 0.099, 0.705, 0.9192], ["C", "2i", 0.1037, 0.778, 0.628], ["C", "2i", 0.1032, 0.7273, 0.5402], ["C", "2i", 0.1191, 0.5513, 0.2492], ["C", "2i", 0.1528, 0.5942, 0.3492], ["C", "2i", 0.1591, 0.2823, 0.013], ["C", "2i", 0.1692, 0.8411, 0.8428], ["C", "2i", 0.2278, 0.9892, 0.2316], ["C", "2i", 0.2584, 0.2322, 0.6931], ["C", "2i", 0.3431, 0.4478, 0.2281], ["C", "2i", 0.3795, 0.9616, 0.3245], ["C", "2i", 0.3996, 0.1335, 0.6447], ["H", "2i", 0.0667, 0.4903, 0.7401], ["H", "2i", 0.0915, 0.6361, 0.8703], ["H", "2i", 0.1064, 0.6404, 0.1785], ["H", "2i", 0.1533, 0.2167, 0.9615], ["H", "2i", 0.1606, 0.5054, 0.421], ["H", "2i", 0.1909, 0.9084, 0.8912], ["H", "2i", 0.2037, 0.3808, 0.9605], ["H", "2i", 0.2627, 0.6489, 0.5333], ["H", "2i", 0.2582, 0.6597, 0.9728], ["H", "2i", 0.2638, 0.7325, 0.6792], ["H", "2i", 0.303, 0.2486, 0.7673], ["H", "2i", 0.3206, 0.238, 0.0651], ["H", "2i", 0.3232, 0.4201, 0.1544], ["H", "2i", 0.3442, 0.6305, 0.34], ["H", "2i", 0.3596, 0.8246, 0.7991], ["H", "2i", 0.3267, 0.0844, 0.499], ["H", "2i", 0.3507, 0.3555, 0.2961], ["H", "2i", 0.47, 0.5121, 0.7819], ["N", "2i", 0.2803, 0.1423, 0.554], ["N", "2i", 0.2772, 0.0453, 0.3852], ["Br", "2i", 0.29, 0.9066, 0.1186]], "relaxed_in": "r²SCAN+rVV10", "starting_structure": "a measured one from the Crystallography Open Database"}, "values": {"refractive_index_at_long_wavelengths": 2.15, "electronic_permittivity": 4.77, "refractive_index_at_589_nm": 1.85, "refractive_index_at_589_nm_by_polarisation": {"at 23° from c": 1.56, "at 35° from a": 1.52, "at 28° from b": 2.43}, "birefringence_at_long_wavelengths": 0.913, "birefringence_at_589_nm": 0.906, "abbe_number": null, "onset_of_direct_absorption_at_1_per_μm_eV": 1.67, "onset_above_band_gap_eV": 0.14, "onset_of_direct_absorption_at_10_per_μm_eV": 1.74, "direct_absorption_at_589_nm_per_μm": 41, "efficiency_of_an_ideal_solar_cell_0.5_μm_thick_by_direct_absorption_percent": 26.4}, "ground_state": {"method": "r²SCAN+rVV10", "program": "dft", "energy_above_hull_meV_per_atom": 172, "magnetic_order": "none"}, "notes_on_the_results": {"notes": ["Every transition is moved up by 0.30 eV, which makes the least direct gap 1.67 eV, as in HSE06. The band gap in HSE06 is 1.53 eV, and without phonons nothing is absorbed between the two.", "The transition across r²SCAN+rVV10's least direct gap, at the zone-boundary point k = (0.5, 0, 0), is weak: its Kane energy 2|p|²/m is 0.98 eV, as a mean over polarisations. The first transition at that point whose mean Kane energy is 1 eV or more lies 1.25 eV higher. But absorption is strong just above that gap, so the transition across the least direct gap doesn't describe the edge.", "Some polarisation reaches 1 per μm at 1.67 eV, and at 2.89 eV all of them do, a spread of 1.22 eV. The first polarisation lies at 43° from a and the last at 55° from a, 83° apart.", "Up to 9 eV, the mean ε₂, smoothed by 0.1 eV, has 5 peaks, of which the lowest in energy and the most prominent are 9.0 at 2.0 eV, 4.9 at 3.0 eV, 1.5 at 5.3 eV and 2.7 at 9.0 eV.", "Light of 589 nm lies above the direct gap, so the index there is the real part of a complex one, which we haven't tested and which can change fast with the wavelength. The mean index doesn't rise from 656 nm to 486, where it is 2.89 and 1.49, so it has no Abbe number.", "The mean indices, the absorption, its onsets and the efficiency are from n and k averaged over the three principal polarisations, whose permittivities are the eigenvalues of the complex tensor. The electronic permittivity is the mean of those eigenvalues in the static limit, and so needn't be the mean index squared. At 589 nm the three polarisations have indices of 1.57, 1.58 and 2.38, and coefficients 4πk/λ of 1.4, 96 and 27 per μm. The principal polarisations aren't all linear here, so their indices differ from those of linear ones, which give the birefringence. The onsets that are given for single polarisations are for linear ones, which needn't be these. Where the polarisations differ much, a real film or powder can be far from their mean, depending on its grains' size and orientation. For the second polarisation, ε₁ is negative, and a flat face would reflect 77% of the light, so the coefficient says how fast light dies away inside the crystal, and not how much of a beam is absorbed. Strong transitions at lower photon energies push at least one polarisation's ε₁ near or below zero there. Local fields and those transitions' lifetimes would move and weaken that resonance, so the values at this wavelength are only rough.", "Sunlight (AM1.5G) offers 27.9 mA/cm² above the band gap of 1.53 eV, of which a film 500 nm thick on a mirror, with no reflection at its front, absorbs 23.3 by direct transitions. With only the radiative loss of a perfect absorber with that gap, a film's efficiency would be 26.4%.", "The remaining notes are on the crystal's structure and ground state.", "In our tests on crystals of molecules, so narrow a gap in r²SCAN+rVV10 was typically 25 to 40% narrower than HSE06's, which may itself be too narrow."]}, "run_times": {"this_property": ["HSE06 single point with band energies (74 atoms, 20 k-points, bands at 7 k-points): 28 s on 32 vCPUs (AMD EPYC).", "r²SCAN+rVV10 single point with independent-particle optics (74 atoms, 30 k-points, 266 bands, k·p interpolation between the k-points): 1.8 min on 16 vCPUs (Intel Xeon).", "r²SCAN+rVV10 single point with independent-particle optics (74 atoms, 30 k-points, 1 k-point for the optics, 87 empty bands): 46 s on 16 vCPUs (Intel Xeon).", "Together these used 57 vCPU-minutes."]}}